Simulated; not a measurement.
{"formula": "SmCo3Ga2", "space_group": "P6/mmm", "property": "electric field gradients and quadrupole couplings", "method": {"name": "r²SCAN", "program": "our DFT code", "known_error": "In our tests on 74 crystals, none a known magnet or with a U, 83 quadrupole couplings lay typically 10% from the measured ones, but small ones can be far off, and in four salts with nearly degenerate d orbitals Fe's Mössbauer splittings were mostly 1.6 to 3 times too large."}, "notes": ["The gradients are for atoms at rest. Vzz is the tensor's principal value of largest size. A coupling is the size of eQVzz/h, for the isotope's tabulated quadrupole moment Q (Stone, IAEA, INDC(NDS)-0833, 2021). A site's number counts its element's sites in the structure's order.", "The gradients are those of the magnetic state, whose order, uneven filling of the orbitals or slight distortion can give a site a gradient or an asymmetry that the structure's symmetry forbids. Where it makes a site's atoms differ, the largest is given. An NQR line leaves out the hyperfine field of that order, which would split it.", "In our tests on five metals of lanthanides with 4f in the core, each relaxed in both codes, our DFT code's and VASP's gradients at atoms other than the lanthanide and Pt differed by up to a quarter, and small ones and their asymmetries by more.", "Any hyperfine field from the 4f moments of Sm is left out.", "The remaining notes are on the crystal's structure and ground state.", "Sm is calculated as trivalent, with its 4f electrons held in the core, so their moment and levels are left out. Its PAW file is pslibrary's, regenerated with an added f projector that was set by agreement with VASP.", "r²SCAN puts the magnetic metals Cr, Fe and Co too low in energy beside many of their compounds, so one that has been made can seem unstable, most of all where that element is among its competing phases.", "r²SCAN can give a metal moments that are too large, or that the real one lacks, and can choose the wrong order."], "caution": "Some of these results are doubtful; see the notes after them.", "values": {"sites": {"Sm1": {"Vzz_1e21_V_per_m2": null}, "Sm2": {"Vzz_1e21_V_per_m2": null}, "Co1": {"Vzz_1e21_V_per_m2": -1.01, "asymmetry": 0.04, "isotope": "59Co", "quadrupole_coupling_size_MHz": 10.2, "highest_NQR_line_MHz": 2.19}, "Co2": {"Vzz_1e21_V_per_m2": -0.83, "asymmetry": 0.42, "isotope": "59Co", "quadrupole_coupling_size_MHz": 8.38, "highest_NQR_line_MHz": 1.76}, "Ga": {"Vzz_1e21_V_per_m2": -9.59, "asymmetry": 0.77, "Vzz_axis": "along c", "isotope": "69Ga", "quadrupole_coupling_size_MHz": 39.7, "highest_NQR_line_MHz": 21.7}}}, "structure": {"cell": {"a": 8.85, "c": 4.004}, "sites": [["Sm", "1a", 0, 0, 0], ["Sm", "2d", "1/3", "2/3", 0.5], ["Co", "3f", 0.5, 0, 0], ["Co", "6l", 0.184, 0.368, 0], ["Ga", "6k", 0.307, 0, 0.5]], "relaxed_in": "r²SCAN", "starting_structure": "a calculated one from the Materials Project"}, "ground_state": {"method": "r²SCAN", "program": "our DFT code", "energy_above_hull_meV_per_atom": 113, "magnetic_order_without_4f_moments": "antiferromagnetic"}, "notes_on_the_results": {"notes": ["In 10²¹ V/m², Vzz comes out as +18.1 (asymmetry 0.00) at Sm1 and −4.27 (asymmetry 0.00) at Sm2. That isn't given as a value, since the 4f electrons are frozen as a round shell, which leaves out their own gradient.", "By Löwdin's projections, Ga's p orbital along the axis of Vzz holds 1.01 electrons, and the two across it 0.78 each on average. These counts move charge from anions to cations, so they compare only between sites with like neighbours, and to about 0.03 electron. In our tests such counts followed large changes of a gradient, but not always those of about 10%.", "At Co1 and Co2, a coarser mesh of k-points may change the gradient by up to a quarter, or by 0.04 × 10²¹ V/m² where it is small.", "The remaining notes are on the crystal's structure and ground state.", "Another structure of this formula, one built by analogy with a form of CeCo₃Ga₂, in space group P-62m, lies 20 meV per atom below the crystal."]}, "run_times": {"this_property": ["Our DFT code, r²SCAN single point with electric field gradients, 2 runs (36 atoms, spin-polarised): 54 s (5×5×5 k-mesh) and 81 s (252 k-points) on 16 vCPUs (AMD EPYC).", "Our DFT code, r²SCAN single point (36 atoms, 324 k-points, spin-polarised): 89 s on 16 vCPUs (AMD EPYC).", "Together these used 60 vCPU-minutes."]}}